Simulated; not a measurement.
{"film": "amorphous SrTiO₃", "guest": "Ru", "charge": "0", "method": "Plane-wave PAW DFT in our DFT code, at Γ, in fixed periodic cells with one added atom of the guest. Many starts were proposed by a learned potential, and r²SCAN found every structure here, with a cutoff of 330 eV, coarse grids and a held total spin. Energies are single points at those structures, with a free spin and the program's search for lower electronic states, in r²SCAN, r²SCAN+rVV10 and PBEsol at 570 eV, and in HSE06 and DD-PBE0 at 510 eV. (The cutoffs are smooth, and the program's warnings quote their upper ends, 10% higher.) Another method may prefer another site, spin or path than r²SCAN's. DD-PBE0 is PBE0 with 1/ε∞ of exact exchange, here 0.26. A full shell with a wide gap was tested for a magnetic state only in r²SCAN. There is no spin–orbit coupling, and no thermal or zero-point term. A cell's highest filled and lowest empty Kohn–Sham levels are given where they lie at the guest, shifted for its images, which can put them outside the gap.", "cells": "The film is modelled by 6 periodic cells, with no surface, which were chosen from 8 for a low energy and a wide gap. First the learned potential PET-MAD-S 1.6 quenched them from the melt at a median rate of about 60 K/ps, with springs to keep hot anions from pairing. r²SCAN, in an earlier build of our DFT code, then aged each by keeping whichever of over 100 local disturbances lowered it, and r²SCAN+rVV10 relaxed it to zero stress. This record uses 2 of them.", "check_against_measurements": "This film and charge haven't been checked. In the method's main check, which it missed, singly charged ions' barriers in SiO₂ and As₂Se₃ were about a quarter too low. Six looser comparisons were from 56% too low to 31% too high, and four disputed or doubtful measurements were missed by factors of 2 to 9.", "known_errors": "Cells' barriers scatter by a median 21% of their mean. A missed chain leaves a barrier too high, and a missed site too low. Searched twice as hard from another seed, 11 barriers under 2.8 eV moved by a mean of 7% (37% at worst). Higher ones are usually too high: 11 moved by a mean of 12% (39% at worst), mostly downwards. The RPA, at r²SCAN's structures, differed from 113 full shells' barriers by a mean of 4%, and VASP's r²SCAN from 14 barriers by 1%. In cells four times as large, 9 barriers at charge +1 moved by a mean of 1.4%, and 3 other saddles weren't found again. Real films have rarer and deeper traps, and other defects, than a few small cells do.", "film_alone": {"atoms_in_a_cell": {"O": 63, "Sr": 21, "Ti": 21}, "density_g_per_cm3": 4.22, "r²SCAN_permittivity_at_Γ_as_a_median_of_three_cells": {"static": 15.32, "optical": 3.8}, "gap_at_Γ_eV": {"r²SCAN": 3.57, "r²SCAN+rVV10": 3.56, "PBEsol": 3.17, "HSE06": 4.8, "DD-PBE0": 5.67}}, "definitions": "A cell's barrier is the highest top on the lowest chain of hops found that takes the guest from its lowest site to a site at least 10 Å away, and counts from the lowest site. The search, in r²SCAN, pulled the guest from the low sites in many directions, ran elastic bands between some of them, converged the saddles that mattered, and relaxed to both sides of each. The other methods were run only at the first site and r²SCAN's one or two highest tops, so they can miss their own highest. It's that atom's own barrier, with no field and no other defect. The charge is the whole cell's, and the barrier has no correction for its images. The film's strain energy is that of its atoms as they stand, with the guest taken away, over the untouched film. Its lasting change compares the last site with the first, each emptied and relaxed. Two of the film's atoms count as bonded up to 0.33 Å over their covalent radii's sum, unless both are Si, Ge, B or P and they share two or more N, O or C neighbours. A bond is listed as broken or made only if their distance also changes by over 0.5 Å, and a metal's contacts with metals, Si or Ge aren't listed.", "this_charge's_mean_energy_over_the_stablest_at_mid-gap_eV": {"r²SCAN": 0.99, "HSE06": 1.38}, "mean_barrier_eV": {"r²SCAN": 2.88, "r²SCAN+rVV10": 2.87, "PBEsol": 2.85, "HSE06": 2.88, "DD-PBE0": 2.87}, "methods_spread_percent_of_r²SCAN's": 1, "methods_agree_on_the_cells'_order": true, "rates": {"about": "log₁₀ of the rate a second of such a move, from each method's mean barrier, with an assumed prefactor of 10¹³ a second, no field, and the film and the charge unchanged. An error of 0.2 eV is 1.5 powers of ten at 400 °C.", "100 °C": {"r²SCAN": -25.9, "r²SCAN+rVV10": -25.8, "PBEsol": -25.5, "HSE06": -25.9, "DD-PBE0": -25.8, "r²SCAN's_slowest_and_fastest_cells": [-27.6, -24.1]}, "400 °C": {"r²SCAN": -8.6, "r²SCAN+rVV10": -8.5, "PBEsol": -8.3, "HSE06": -8.6, "DD-PBE0": -8.5, "r²SCAN's_slowest_and_fastest_cells": [-9.5, -7.6]}}, "by_cell": {"cell 1": {"search": "12 paths that a learned potential proposed, 267 pulls and 24 bands met 247 sites and 44 converged saddles, in 17,777 force calls, of which the last 1,806 gained little or nothing.", "barrier_eV": {"r²SCAN": 2.75, "r²SCAN+rVV10": 2.75, "PBEsol": 2.62, "HSE06": 2.69, "DD-PBE0": 2.69, "r²SCAN in VASP 6.6.1": 2.76}, "r²SCAN": {"lowest_site": {"film's_bonds_changed": {"broken": {"Ti–O": 3, "Sr–O": 3}, "made": {"Sr–O": 3, "Ti–O": 2}}, "neighbours_Å": "O 2.00, O 2.07, O 2.12, O 2.12, Ti 2.31", "guest's_Bader_charge_e": 0.45, "cell's_moment_μB": 0, "highest_filled_level": {"over_the_film's_valence_edge_eV": 2.23, "share_on_the_guest": 0.64}, "film's_strain_energy_eV": 3.41, "atoms_within_3.6_Å_of_the_guest_xyz": "O 0.91 0.06 -1.79; O -1.82 -0.48 -0.87; O -1.11 -0.13 1.80; O 1.61 1.33 0.39; Ti 0.37 -1.63 1.59; Ti -1.39 -2.26 -0.84; Ti 0.56 2.90 0.11; Ti 2.63 0.76 -1.29; O 1.37 -0.21 2.71; Sr -1.34 0.99 -2.76; O -0.45 2.91 -1.38; O -0.98 -3.02 0.77; Sr -3.35 0.56 0.74; O 1.93 -2.64 1.37; O -0.27 -3.01 -1.96"}, "highest_top": {"distance_from_the_lowest_site_Å": 3.3, "film's_bonds_changed_since_then": {"broken": {"Sr–O": 4, "Ti–O": 2}, "made": {"Ti–O": 4, "Sr–O": 1}}, "neighbours_Å": "O 2.06, O 2.07, O 2.12, Ti 2.37, O 2.40, Ti 2.49, O 2.52, Sr 2.78, Sr 3.25", "guest's_Bader_charge_e": 0.46, "cell's_moment_μB": 0, "highest_filled_level": {"over_the_film's_valence_edge_eV": 2.69, "share_on_the_guest": 0.69}, "film's_strain_energy_eV": 2.39, "atoms_within_3.6_Å_of_the_guest_xyz": "O 1.01 1.27 1.26; O 0.42 -1.86 0.82; O -1.02 1.65 -0.84; Ti -0.87 1.91 1.10; O 0.93 -1.11 -1.91; Ti 1.52 -0.76 1.82; O -2.48 -0.44 0.03; Sr -1.16 -2.30 -1.03; Ti -2.65 0.66 -1.37; O -1.81 -0.24 -2.67; O -1.73 0.95 2.57; Sr 3.05 0.74 -0.83; Sr 0.19 0.70 -3.48; O 3.30 -0.10 1.40"}, "hops": [{"top_eV": 1.27, "neighbours_at_the_top_Å": "O 1.99, O 2.02, O 2.03, Ti 2.35, O 2.70, Ti 2.94", "next_site_eV": 0.42, "neighbours_there_Å": "O 2.03, O 2.03, O 2.04, O 2.15, Ti 2.33", "guest_moves_Å": 0.7, "film's_largest_move_Å": 0.9, "lesser_sites_passed": 1}, {"top_eV": 2.16, "neighbours_at_the_top_Å": "O 2.04, O 2.12, O 2.17, O 2.18, Ti 2.42, Ti 2.46, Sr 2.99", "next_site_eV": 1.09, "neighbours_there_Å": "O 2.05, O 2.08, O 2.09, O 2.24, Ti 2.52, Ti 2.56, Ti 2.74, Sr 3.10", "guest_moves_Å": 2.4, "film's_largest_move_Å": 1.1, "lesser_sites_passed": 5}, {"top_eV": 2.65, "neighbours_at_the_top_Å": "O 1.99, O 2.04, O 2.11, Sr 2.82, Sr 2.96", "next_site_eV": 1.87, "neighbours_there_Å": "O 2.01, O 2.04, O 2.07, O 2.27, Ti 2.53, Sr 2.81, Sr 2.98", "guest_moves_Å": 2.0, "film's_largest_move_Å": 1.1, "lesser_sites_passed": 2}, {"top_eV": 2.75, "neighbours_at_the_top_Å": "O 2.06, O 2.07, O 2.12, Ti 2.37, O 2.40, Ti 2.49, O 2.52, Sr 2.78, Sr 3.25", "next_site_eV": 0.62, "neighbours_there_Å": "O 1.92, O 2.00, O 2.06, Ti 2.35", "guest_moves_Å": 2.4, "film's_largest_move_Å": 1.3, "lesser_sites_passed": 3}, {"top_eV": 2.36, "neighbours_at_the_top_Å": "O 2.04, O 2.07, O 2.17, O 2.50, Sr 2.80", "next_site_eV": 0.7, "neighbours_there_Å": "O 2.04, O 2.09, O 2.12, O 2.13, Ti 2.47, Ti 2.49", "guest_moves_Å": 4.2, "film's_largest_move_Å": 1.1, "lesser_sites_passed": 3}, {"top_eV": 2.53, "neighbours_at_the_top_Å": "O 1.98, O 2.09, Sr 3.02", "next_site_eV": 1.33, "neighbours_there_Å": "O 2.01, O 2.11, O 2.19, O 2.32, Sr 2.92, Sr 2.99, Sr 3.12", "guest_moves_Å": 4.9, "film's_largest_move_Å": 0.8, "lesser_sites_passed": 6}], "film's_bonds_changed_at_the_end": {"broken": {"Sr–O": 4, "Ti–O": 2}, "made": {"Sr–O": 6, "Ti–O": 3}}, "lasting_change_in_the_film_eV": -1.26}}, "cell 2": {"search": "9 paths that a learned potential proposed, 220 pulls and 18 bands met 151 sites and 37 converged saddles, in 11,401 force calls, of which the last 5,381 gained little or nothing.", "barrier_eV": {"r²SCAN": 3.01, "r²SCAN+rVV10": 2.99, "PBEsol": 3.07, "HSE06": 3.06, "DD-PBE0": 3.05}, "r²SCAN": {"lowest_site": {"film's_bonds_changed": {"broken": {"Sr–O": 3, "Ti–O": 1}, "made": {"Sr–O": 2}}, "neighbours_Å": "O 2.02, O 2.04, O 2.06, O 2.15, Ti 2.30, Ti 2.42", "guest's_Bader_charge_e": 0.47, "cell's_moment_μB": 0, "highest_filled_level": {"over_the_film's_valence_edge_eV": 2.24, "share_on_the_guest": 0.6}, "film's_strain_energy_eV": 1.52, "atoms_within_3.6_Å_of_the_guest_xyz": "O 0.72 -1.20 -1.46; O -1.89 -0.65 -0.41; O -0.41 1.56 1.29; O 1.88 -0.08 1.04; Ti 0.34 -0.43 2.24; Ti -2.12 0.65 0.96; O 0.75 1.71 -2.46; Ti 1.11 -0.08 -2.90; O -1.66 -0.44 2.65; Sr -0.33 3.18 -0.49; O -2.77 1.90 -0.45; O 0.57 -2.25 2.61; Sr -1.85 -2.99 -0.60"}, "highest_top": {"distance_from_the_lowest_site_Å": 7.2, "film's_bonds_changed_since_then": {"broken": {"Sr–O": 1}, "made": {"Sr–O": 1, "Ti–O": 1}}, "neighbours_Å": "O 2.02, O 2.02, O 2.25, Ti 2.49, O 2.66, O 2.70, Sr 2.77, Sr 2.94", "guest's_Bader_charge_e": 0.35, "cell's_moment_μB": 0.0, "guest's_Hirshfeld_moment_μB": 0.01, "highest_filled_level": {"over_the_film's_valence_edge_eV": 2.4, "share_on_the_guest": 0.68}, "film's_strain_energy_eV": 1.65, "atoms_within_3.6_Å_of_the_guest_xyz": "O -0.52 1.86 -0.59; O 1.09 -1.71 0.02; O -0.11 -0.52 2.19; Ti -0.59 -2.37 0.50; O -1.17 -0.12 -2.39; O -2.24 -1.45 0.41; Sr 2.48 0.57 -1.09; Sr -2.23 0.67 1.80; Ti -0.66 1.55 -2.56; O 1.20 1.66 -2.86"}, "hops": [{"top_eV": 2.29, "neighbours_at_the_top_Å": "O 1.97, O 2.01, O 2.27, Ti 2.30, O 2.67", "next_site_eV": 1.58, "neighbours_there_Å": "O 2.03, O 2.04, O 2.09, O 2.23, Ti 2.47, Sr 2.77, Sr 2.87", "guest_moves_Å": 2.2, "film's_largest_move_Å": 1.4, "lesser_sites_passed": 2}, {"top_eV": 2.42, "neighbours_at_the_top_Å": "O 2.04, O 2.09, O 2.17, Ti 2.42, O 2.44, O 2.50, Ti 2.62, Sr 2.71, Sr 2.92", "next_site_eV": 1.74, "neighbours_there_Å": "O 2.08, O 2.10, O 2.11, O 2.14, Ti 2.19, Sr 2.81, Sr 3.01", "guest_moves_Å": 0.7, "film's_largest_move_Å": 1.4}, {"top_eV": 2.35, "neighbours_at_the_top_Å": "O 1.87, O 1.98, Sr 2.89, Ti 2.95, Sr 2.97", "next_site_eV": 0.81, "neighbours_there_Å": "O 2.09, O 2.10, O 2.15, O 2.21, Sr 2.88", "guest_moves_Å": 2.4, "film's_largest_move_Å": 1.3, "lesser_sites_passed": 3}, {"top_eV": 2.51, "neighbours_at_the_top_Å": "O 2.07, O 2.11, O 2.37, O 2.58, Sr 2.76, Sr 2.81, Sr 3.17", "next_site_eV": 2.26, "neighbours_there_Å": "O 2.05, O 2.12, O 2.13, O 2.22, Sr 2.76, Sr 2.92", "guest_moves_Å": 2.7, "film's_largest_move_Å": 1.3, "lesser_sites_passed": 2}, {"top_eV": 3.01, "neighbours_at_the_top_Å": "O 2.02, O 2.02, O 2.25, Ti 2.49, O 2.66, O 2.70, Sr 2.77, Sr 2.94", "next_site_eV": 1.55, "neighbours_there_Å": "O 1.97, O 2.01, O 2.04", "guest_moves_Å": 2.6, "film's_largest_move_Å": 1.2, "lesser_sites_passed": 2}, {"top_eV": 2.35, "neighbours_at_the_top_Å": "O 2.00, O 2.04, O 2.18, Ti 2.38, O 2.62", "next_site_eV": 0.85, "neighbours_there_Å": "O 2.05, O 2.13, O 2.14, O 2.19, Ti 2.48, Ti 2.59", "guest_moves_Å": 2.4, "film's_largest_move_Å": 1.2, "lesser_sites_passed": 3}], "film's_bonds_changed_at_the_end": {"broken": {"Sr–O": 3}, "made": {"Sr–O": 4, "Ti–O": 1}}, "lasting_change_in_the_film_eV": 0.0}}}, "doubts": ["Some of these results are doubtful; see the notes after them."], "notes_on_the_results": {"doubts": ["The search in cell 1 was still finding lower chains or sites near its end."]}, "run_times": ["further relaxations at one charge, in r²SCAN at the searches' cutoff, in our DFT code, 2 runs (106 atoms): 85 to 126 s each on one H100.", "a stretch of the search for hops, in r²SCAN at the searches' cutoff, in our DFT code, 4 runs (106 atoms): 480 to 1,460 s each on one H100.", "searches for saddles and their ends with a learned potential, and not DFT, 4 runs (106 atoms): 593 to 1,088 s each on one shared H100.", "saddles from proposed paths, in r²SCAN at the searches' cutoff, in our DFT code, 2 runs (106 atoms): 305 to 363 s each on one H100.", "single points in r²SCAN, with the search for lower states, in our DFT code, 7 runs (105 to 106 atoms): 202 to 2,795 s each on 8 vCPUs (AMD EPYC, AMD EPYC 9755, Intel Xeon).", "single points in r²SCAN, then r²SCAN+rVV10, then PBEsol, with the search for lower states, in our DFT code, 5 runs (106 atoms): 458 to 1,493 s each on 8 vCPUs (AMD EPYC, AMD EPYC 9755, Intel Xeon).", "single points in HSE06, then DD-PBE0, with the search for lower states, in our DFT code, 5 runs (106 atoms): 51 to 106 s each on one H100.", "relaxations of the film with the guest taken out, in r²SCAN at the searches' cutoff, in our DFT code, 2 runs (105 atoms): 465 to 499 s each on 4 vCPUs (AMD EPYC 9755, Intel Xeon).", "bands that could complete a lower chain, in r²SCAN at the searches' cutoff, in our DFT code (106 atoms): 72 s on one H100."]}